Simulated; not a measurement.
{"material": "amorphous SiO₂/largely crystalline HfO₂ with an oxide layer of Tm", "family": "dipole layers between amorphous silica and largely crystalline hafnia", "design": {"dopant": "Tm", "codopant": null, "share": 50}, "added_cations_1e14_per_cm2": {"Tm": 7.26}, "method": "Learned potentials made this structure. NEP89 quenched the two films, and PET-MAD relaxed them, and then, with every mass set to 25 u, melted the middle of the stack at 5000 K, held it at 3200 K for 4.5 ps, cooled it to 1400 K in 9 ps and then to 100 K, and relaxed it. r²SCAN in our DFT code at 500 eV (PAW, Γ point, dipole correction) then relaxed it for up to 12 steps, towards 0.12 eV/Å. Atoms tagged 0 stayed where the potentials put them, and those tagged 2 moved as one body. The undoped stacks' and crystalline oxides' values were calculated beforehand in our DFT code, with the same PAW files. A threshold shift is the vacuum step of a blank, which is the same stack with a layer of HfO₂, less this stack's. The learned potential is poor for open 4f shells, so it melted Lu in place of Tm, and only the DFT relaxation tells the two apart. There Tm is trivalent, with its 4f electrons held in the core, so their levels are left out of the gap.", "check_against_measurements": "This method missed its check: for six elements, differences between mean shifts were 0.32 V off, where 0.25 was allowed and predicting no change gives 0.44. That supports a large change's direction, and not its size. The other quantities are unchecked. No measured shift was compared for Tm.", "limits": "There is no silicon channel, gate metal or fixed charge, and the layer was put at the interface by hand. The potentials have no explicit long-range electrostatics. PET-MAD's energies favour large dipoles more than r²SCAN's do, so it probably exaggerates differences between layers. The slab's free faces can set its gap. The melt's height is fixed by an assumed volume for each oxide, which the added thickness mostly repeats.", "note": "This is one small glass. Its step scatters from glass to glass by 0.6 to 1.2 V, depending on the layer, so only the mean of many is a prediction. A state's shares are as our DFT code divides it among the atoms, and another division would give other shares.", "caution": "Some of these results are doubtful; see the notes after them.", "zero_of_the_shifts": "The blank only adds HfO₂ to HfO₂, which should shift nothing, yet its vacuum step lies 0.26 ± 0.05 V from that of the stack with no layer, for an unknown cause. So the zero of these shifts is unsure by about that much, and those from the blank were mostly more negative than the measured ones.", "threshold_shift_of_all_cells_V": {"mean": -0.266, "standard_error": 0.083, "cells": 126, "mean_from_the_stack_with_no_layer": -0.01}, "r2SCAN": {"vacuum_step_hafnia_less_silica_eV": 1.02, "slab_gap_eV": 1.984, "highest_filled_state_shares": {"O": 0.95, "Si": 0.0, "Hf": 0.04, "Tm": 0.01}, "lowest_empty_state_shares": {"O": 0.51, "Si": 0.49, "Hf": 0.0, "Tm": 0.01}, "threshold_shift_V": -2.569, "largest_force_left_eV_per_angstrom": 0.121, "dopants": {"Tm": {"effective_coordination_number": 5.12, "oxygen_bond_angstrom": 2.193, "share_of_its_oxygens_on_Si": 0.56, "share_of_its_oxygens_on_Hf": 0.47}}, "Si_O_Si_bridges": 39, "oxygens_on_one_Si": 17, "O_O_bonds": 0}, "structure_from_the_learned_potentials": {"cell_angstrom": [10.5, 10.5, 29.0], "elements": "O O Si O O O O O O O Si O O O Si Si O O Si Si O O Si Si O O Si O Si Si O Si Si Si Si Si O Si Si O Si O Si O O O O O Si O O O O O O Si O O O O O O O Si O O Si O O O O O Hf O O Hf O O O O O Hf Hf Hf O Hf O O O O Hf O O O Hf O O Hf Hf O O O O O O O Hf O O O Hf Hf Hf O O O O O O O O Hf O O O Hf Hf Hf O Hf O Hf O O Hf O O O O Hf Hf Hf O O O O Tm O O O O Tm Tm O O Tm Tm Tm O O O Tm O Tm", "tags": "01011101001011010000100101111100011100000000010100001111011111011111100021121221221111222221221111221121121221112112212122112112122221121122122111111111111111111111", "positions_angstrom": [[8.918, 8.432, 8.274], [1.331, 7.901, 11.562], [9.775, 1.052, 7.04], [6.944, 9.23, 9.751], [9.333, 8.829, 10.887], [5.658, 10.301, 13.804], [4.837, 8.443, 7.872], [3.155, 3.573, 13.562], [6.283, 1.078, 8.488], [0.777, 1.049, 6.453], [4.978, 6.638, 11.547], [5.702, 6.305, 5.443], [0.388, 9.784, 12.943], [4.831, 6.791, 9.892], [7.134, 6.383, 6.316], [0.351, 9.204, 11.445], [3.78, 4.45, 5.188], [2.109, 9.531, 5.328], [1.842, 8.138, 6.169], [5.511, 2.351, 7.842], [3.768, 8.516, 14.38], [2.535, 3.349, 7.142], [4.111, 5.93, 5.839], [8.864, 5.322, 9.971], [6.579, 3.515, 7.619], [1.24, 4.841, 12.2], [0.552, 1.207, 9.839], [8.326, 6.751, 13.386], [2.657, 4.944, 13.034], [8.363, 8.254, 9.763], [4.159, 5.885, 7.463], [8.142, 3.76, 7.341], [2.794, 3.078, 8.711], [2.558, 5.534, 15.813], [5.043, 0.759, 15.007], [7.972, 7.72, 14.734], [8.94, 2.442, 6.741], [2.239, 0.499, 6.026], [9.228, 8.556, 6.683], [8.087, 7.658, 5.914], [5.133, 6.892, 8.306], [8.111, 5.044, 6.316], [3.501, 2.99, 5.878], [4.367, 2.756, 8.911], [4.866, 2.257, 6.368], [3.566, 5.894, 11.953], [2.849, 6.98, 5.52], [8.587, 4.748, 11.542], [3.508, 9.333, 8.201], [3.264, 0.193, 7.307], [6.653, 6.576, 7.858], [2.259, 8.384, 7.738], [7.939, 6.709, 10.019], [1.502, 4.269, 15.905], [2.324, 6.07, 14.205], [5.243, 8.719, 13.738], [0.204, 7.961, 6.226], [2.487, 4.404, 9.507], [10.434, 2.081, 11.008], [6.206, 5.734, 12.002], [5.108, 8.125, 12.183], [10.262, 2.409, 14.284], [8.663, 4.085, 8.852], [5.838, 10.201, 9.215], [4.269, 10.027, 9.549], [10.33, 5.844, 9.758], [7.589, 5.41, 12.82], [1.906, 1.818, 9.196], [6.738, 2.452, 17.888], [9.102, 10.183, 6.431], [2.8, 1.732, 5.095], [9.939, 0.973, 8.66], [10.325, 7.983, 23.478], [5.053, 10.46, 20.143], [3.482, 2.534, 17.929], [6.825, 2.735, 23.481], [1.408, 5.191, 20.295], [1.578, 4.028, 23.852], [3.325, 1.26, 22.091], [3.218, 5.367, 18.517], [10.323, 9.235, 21.895], [3.325, 2.734, 23.478], [5.139, 1.157, 18.378], [10.46, 9.142, 19.759], [8.619, 10.054, 20.218], [8.56, 6.122, 17.888], [8.575, 1.59, 23.905], [3.325, 6.511, 22.093], [6.826, 6.51, 22.092], [8.574, 9.278, 23.853], [8.575, 5.398, 22.38], [1.72, 7.948, 19.831], [10.326, 6.512, 22.089], [1.574, 1.588, 23.903], [10.253, 3.099, 16.221], [6.673, 5.041, 17.983], [3.425, 0.743, 14.863], [10.263, 3.84, 19.801], [3.325, 7.984, 23.48], [5.075, 1.588, 23.904], [3.194, 0.048, 18.257], [8.764, 9.091, 14.706], [10.324, 1.261, 22.092], [10.288, 2.522, 18.236], [4.052, 4.929, 15.937], [5.076, 6.838, 23.905], [1.554, 1.309, 18.444], [6.824, 9.234, 21.896], [10.324, 3.985, 21.898], [10.374, 10.477, 18.279], [6.741, 9.058, 19.819], [8.55, 1.145, 18.324], [6.826, 7.983, 23.48], [10.429, 5.088, 18.173], [1.953, 6.789, 16.611], [5.071, 4.029, 23.853], [8.572, 4.03, 23.855], [1.254, 9.297, 15.514], [6.825, 1.261, 22.093], [5.11, 2.601, 19.893], [8.577, 6.838, 23.905], [5.075, 0.148, 22.38], [1.653, 2.712, 19.891], [8.468, 2.519, 19.894], [3.325, 3.984, 21.895], [3.405, 3.799, 19.724], [6.812, 3.768, 19.668], [1.574, 0.148, 22.377], [5.159, 5.093, 20.256], [5.075, 5.398, 22.38], [5.074, 9.278, 23.853], [8.574, 0.149, 22.38], [6.825, 3.983, 21.897], [7.219, 7.481, 18.748], [3.421, 9.08, 19.738], [1.573, 9.279, 23.851], [8.199, 6.895, 16.102], [8.544, 5.112, 20.079], [3.325, 9.233, 21.895], [10.325, 2.734, 23.481], [1.424, 6.409, 18.576], [1.574, 5.398, 22.38], [1.574, 6.838, 23.905], [8.959, 1.382, 16.366], [6.328, 7.865, 14.557], [5.182, 0.066, 16.482], [10.172, 3.395, 12.506], [8.69, 4.289, 16.517], [1.58, 10.448, 20.237], [1.339, 1.602, 16.428], [3.838, 8.121, 17.965], [5.127, 6.507, 18.584], [3.13, 2.756, 15.609], [6.893, 10.447, 18.382], [5.047, 7.924, 20.193], [1.727, 8.222, 13.842], [1.703, 6.004, 10.457], [6.667, 3.901, 15.988], [10.003, 7.537, 18.618], [5.461, 2.308, 15.186], [7.438, 4.297, 13.924], [3.214, 9.43, 16.364], [0.985, 10.209, 10.328], [10.186, 0.126, 14.998]]}, "structure_after_r2SCAN": {"cell_angstrom": [10.5, 10.5, 29.0], "elements": "O O Si O O O O O O O Si O O O Si Si O O Si Si O O Si Si O O Si O Si Si O Si Si Si Si Si O Si Si O Si O Si O O O O O Si O O O O O O Si O O O O O O O Si O O Si O O O O O Hf O O Hf O O O O O Hf Hf Hf O Hf O O O O Hf O O O Hf O O Hf Hf O O O O O O O Hf O O O Hf Hf Hf O O O O O O O O Hf O O O Hf Hf Hf O Hf O Hf O O Hf O O O O Hf Hf Hf O O O O Tm O O O O Tm Tm O O Tm Tm Tm O O O Tm O Tm", "tags": "01011101001011010000100101111100011100000000010100001111011111011111100021121221221111222221221111221121121221112112212122112112122221121122122111111111111111111111", "positions_angstrom": [[8.918, 8.432, 8.274], [1.37, 7.862, 11.449], [9.775, 1.052, 7.04], [6.971, 9.269, 9.77], [9.377, 8.852, 10.875], [5.742, 10.049, 13.618], [4.837, 8.443, 7.872], [3.147, 3.321, 13.357], [6.283, 1.078, 8.488], [0.777, 1.049, 6.453], [5.039, 6.377, 11.498], [5.702, 6.305, 5.443], [0.503, 9.711, 12.904], [4.882, 6.684, 9.871], [7.134, 6.383, 6.316], [0.418, 9.191, 11.4], [3.78, 4.45, 5.188], [2.109, 9.531, 5.328], [1.842, 8.138, 6.169], [5.511, 2.351, 7.842], [3.848, 8.25, 14.264], [2.535, 3.349, 7.142], [4.111, 5.93, 5.839], [8.914, 5.395, 9.852], [6.579, 3.515, 7.619], [1.188, 4.707, 12.114], [0.542, 1.196, 9.852], [8.315, 6.607, 13.262], [2.651, 4.711, 12.88], [8.381, 8.281, 9.774], [4.159, 5.885, 7.463], [8.142, 3.76, 7.341], [2.794, 3.078, 8.711], [2.681, 5.304, 15.656], [5.142, 0.517, 14.819], [8.064, 7.562, 14.638], [8.94, 2.442, 6.741], [2.239, 0.499, 6.026], [9.228, 8.556, 6.683], [8.087, 7.658, 5.914], [5.133, 6.892, 8.306], [8.111, 5.044, 6.316], [3.501, 2.99, 5.878], [4.367, 2.756, 8.911], [4.866, 2.257, 6.368], [3.593, 5.678, 11.838], [2.849, 6.98, 5.52], [8.736, 4.788, 11.366], [3.508, 9.333, 8.201], [3.264, 0.193, 7.307], [6.653, 6.576, 7.858], [2.259, 8.384, 7.738], [7.937, 6.744, 10.011], [1.635, 4.034, 15.761], [2.394, 5.833, 14.066], [5.334, 8.468, 13.663], [0.204, 7.961, 6.226], [2.507, 4.427, 9.452], [10.366, 1.997, 11.032], [6.232, 5.4, 11.951], [5.254, 7.845, 12.132], [10.409, 2.182, 14.264], [8.663, 4.085, 8.852], [5.848, 10.22, 9.251], [4.273, 10.023, 9.545], [10.324, 5.984, 9.458], [7.716, 5.234, 12.651], [1.878, 1.851, 9.203], [6.851, 2.185, 17.725], [9.102, 10.183, 6.431], [2.8, 1.732, 5.095], [9.939, 0.973, 8.66], [10.454, 7.7, 23.298], [5.183, 10.177, 19.974], [3.609, 2.269, 17.757], [6.953, 2.453, 23.3], [1.531, 4.924, 20.112], [1.706, 3.746, 23.672], [3.453, 0.977, 21.911], [3.34, 5.083, 18.331], [10.452, 8.952, 21.714], [3.454, 2.451, 23.298], [5.252, 0.877, 18.228], [10.585, 8.863, 19.581], [8.748, 9.79, 20.022], [8.703, 5.869, 17.725], [8.704, 1.307, 23.725], [3.453, 6.228, 21.913], [6.955, 6.227, 21.912], [8.702, 8.996, 23.672], [8.704, 5.115, 22.2], [1.847, 7.68, 19.658], [10.454, 6.23, 21.909], [1.702, 1.305, 23.723], [10.418, 2.908, 16.182], [6.813, 4.756, 17.792], [3.527, 0.498, 14.684], [10.399, 3.578, 19.646], [3.454, 7.702, 23.3], [5.203, 1.305, 23.724], [3.338, -0.211, 18.118], [8.872, 8.92, 14.558], [10.453, 0.979, 21.912], [10.412, 2.22, 18.136], [4.162, 4.685, 15.738], [5.204, 6.555, 23.724], [1.686, 1.031, 18.314], [6.953, 8.951, 21.716], [10.453, 3.702, 21.718], [10.496, 10.181, 18.073], [6.867, 8.782, 19.644], [8.674, 0.855, 18.21], [6.955, 7.7, 23.299], [10.593, 4.771, 17.972], [2.065, 6.558, 16.444], [5.199, 3.746, 23.673], [8.7, 3.747, 23.674], [1.371, 9.061, 15.414], [6.954, 0.978, 21.913], [5.242, 2.314, 19.73], [8.706, 6.555, 23.725], [5.203, -0.135, 22.2], [1.794, 2.443, 19.737], [8.569, 2.244, 19.74], [3.453, 3.702, 21.714], [3.541, 3.52, 19.547], [6.933, 3.499, 19.514], [1.702, -0.134, 22.197], [5.288, 4.815, 20.064], [5.203, 5.116, 22.2], [5.203, 8.996, 23.673], [8.702, -0.134, 22.199], [6.953, 3.7, 21.716], [7.352, 7.215, 18.562], [3.556, 8.794, 19.581], [1.702, 8.996, 23.67], [8.397, 6.703, 15.953], [8.678, 4.842, 19.882], [3.454, 8.95, 21.715], [10.454, 2.451, 23.3], [1.561, 6.138, 18.415], [1.703, 5.116, 22.2], [1.702, 6.555, 23.725], [9.018, 1.23, 16.26], [6.412, 7.683, 14.559], [5.3, -0.166, 16.293], [10.017, 3.276, 12.603], [8.85, 4.11, 16.319], [1.686, 10.176, 20.051], [1.457, 1.346, 16.295], [3.941, 7.842, 17.804], [5.256, 6.229, 18.391], [3.237, 2.509, 15.428], [7.002, 10.177, 18.21], [5.179, 7.64, 20.013], [1.771, 7.994, 13.753], [1.623, 5.957, 10.431], [6.889, 3.492, 15.933], [10.144, 7.231, 18.471], [5.58, 2.064, 14.937], [7.92, 3.963, 13.596], [3.328, 9.182, 16.242], [1.039, 10.194, 10.273], [10.329, -0.036, 14.966]]}, "notes_on_the_results": {"known_limit": "Where our DFT code holds a lanthanide's 4f shell in the core, it uses pslibrary's PAW files with an added f projector. That projector was set by agreement with VASP, so a repeat in VASP isn't wholly independent. "}, "run_times": ["melt and quench of 2 cells with the learned potential PET-MAD, 64 runs (164 atoms): 2,026 to 4,630 s each on 4 vCPUs (AMD EPYC, Intel Xeon).", "r²SCAN relaxation in our DFT code, 127 runs (164 atoms): 117 to 1,345 s each on 16 vCPUs (AMD EPYC, Intel Xeon).", "HSE06 single point in our DFT code, 4 runs (164 atoms): 503 to 930 s each on 16 vCPUs (AMD EPYC, Intel Xeon)."]}